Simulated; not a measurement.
{"formula": "K2CoSiO4", "space_group": "Pca2_1", "property": "refractive index and optical absorption", "method": {"name": "r²SCAN+U by independent particles, moved to HSE06's gap, without excitons, local fields, phonons or spin–orbit coupling", "program": "dft", "known_error": "We have no test on magnets, and in our tests on 54 other crystals with direct gaps over 1.2 eV, it missed the refractive index measured below the gap by 3% on average."}, "notes": ["In a magnet one shift for all transitions is crude, and those within an ion's own shell, which colour many such crystals, are missing.", "The onsets share the error of HSE06's gap. In our tests on 44 magnetic insulators of 3d metals, HSE06 missed the measured gap, mostly an edge of absorption, by 0.7 eV on average, and was usually too wide.", "The remaining notes are on the crystal's structure and ground state.", "In our tests on oxides, the gap in r²SCAN with a U missed measured ones by 0.5 eV on average, and was about as often too wide as too narrow.", "r²SCAN+U can choose the wrong magnetic order, or give one to a crystal that really has none."], "caution": "The crystal's structure or ground state is in some doubt; see the notes after the results.", "structure": {"cell": {"a": 10.876, "b": 5.418, "c": 15.719}, "sites": [["K", "4a", 0.0151, 0.0061, 0], ["K", "4a", 0.0161, 0.504, 0.3761], ["K", "4a", 0.2341, 0.0612, 0.6242], ["K", "4a", 0.2387, 0.5565, 0.756], ["Co", "4a", 0.0096, 0.0078, 0.2494], ["Co", "4a", 0.2408, 0.5425, 0.5023], ["Si", "4a", 0.0076, 0.5094, 0.1271], ["Si", "4a", 0.2345, 0.0372, 0.8732], ["O", "4a", 0.0118, 0.784, 0.6482], ["O", "4a", 0.0269, 0.3325, 0.7129], ["O", "4a", 0.0818, 0.4175, 0.5471], ["O", "4a", 0.1044, 0.9116, 0.8428], ["O", "4a", 0.1504, 0.5728, 0.1011], ["O", "4a", 0.1773, 0.0723, 0.2899], ["O", "4a", 0.2025, 0.8552, 0.4441], ["O", "4a", 0.2045, 0.3066, 0.9152]], "relaxed_in": "r²SCAN+U (U = 2.3 eV on Co)", "starting_structure": "a calculated one from the Materials Project"}, "values": {"refractive_index_at_long_wavelengths": 1.66, "electronic_permittivity": 2.75, "refractive_index_at_589_nm": 1.68, "birefringence_at_long_wavelengths": 0.003, "birefringence_at_589_nm": 0.003, "abbe_number": 46, "onset_of_direct_absorption_at_1_per_μm_eV": 4.68, "onset_above_band_gap_eV": 0.26, "onset_of_direct_absorption_at_10_per_μm_eV": 6.1, "direct_absorption_at_589_nm_per_μm": 0, "efficiency_of_an_ideal_solar_cell_0.5_μm_thick_by_direct_absorption_percent": 0.0}, "ground_state": {"method": "r²SCAN+U", "program": "dft", "energy_above_hull_meV_per_atom": 0, "magnetic_order": "antiferromagnetic", "kind_of_order_is_decided_in_this_method": false}, "notes_on_the_results": {"notes": ["Every transition is moved up by 0.82 eV, which makes the least direct gap 4.42 eV, as in HSE06. That is also its band gap.", "The transition across r²SCAN+U's least direct gap, at Γ, is forbidden or nearly so: its Kane energy 2|p|²/m is under 0.01 eV. The first transition at that point whose mean Kane energy is 1 eV or more lies 2.39 eV higher.", "The polarisations' onsets lie close together: their spread, from where one reaches 1 per μm to where all do, is 0.04 eV.", "Up to 11 eV, the mean ε₂, smoothed by 0.1 eV, has peaks of 0.49 at 5.0 eV, 1.1 at 6.6 eV and 2.8 at 10.1 eV.", "The remaining notes are on the crystal's structure and ground state.", "The magnetic order is undecided, since the lowest states are too close to rank with confidence."]}, "run_times": {"this_property": ["HSE06 single point with band energies (64 atoms, 6 k-points, bands at 6 k-points, spin-polarised): 3.4 min on 32 vCPUs (Intel Xeon).", "r²SCAN+U single point with independent-particle optics (64 atoms, 48 k-points, 24-point k-mesh for the optics, 487 bands, k·p interpolation between the k-points, spin-polarised): 3.4 min on 16 vCPUs (AMD EPYC).", "r²SCAN+U single point with independent-particle optics (64 atoms, 48 k-points, 1 k-point for the optics, 151 empty bands, spin-polarised): 18 min on 16 vCPUs (Intel Xeon).", "Together these used 7.6 vCPU-hours."]}}